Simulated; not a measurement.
{"material": "LiCu2Si", "space_group": "Fm-3m (225)", "method": "Plane-wave PAW DFT in our DFT code, on a perfect, fully ordered crystal, which may really be disordered, or stable only at another pressure or temperature. The main method, r²SCAN, relaxed it at 0 K within its space group, and searched its primitive cell for a lower electronic or magnetic state. Its Fermi surface is in r²SCAN, PBEsol, LAK (the meta-GGA of Lebeda, Aschebrock and Kümmel) and HSE06, all from that structure and any moments, with no further search. Spin–orbit coupling is left out unless it's named. The interpolated bands were cut into sheets at a row of energies, for a thermal mean at 295 K, and Chambers's formula was summed over the electrons' semiclassical orbits on them, without magnetic breakdown. Except in any section on phonons, the scattering isn't calculated. Every state is assumed to have either the same mean free path λ or the same relaxation time, whose size then cancels from the weak-field Hall coefficient.", "definitions": "The Hall tensor R is that of E = (R B) × J, and is negative for electrons. Its mean is a third of its trace. The Hall density is 1/|eR|, from that mean, and counts the carriers only for a single round pocket. ρλ is the resistivity times an equal path, and its mean is that of the mean conductivity. The Hall mobility is the size of the mean R over the mean resistivity, so in an anisotropic metal it mixes directions. It's left out where the anisotropy is extreme, or puts it above the mobility for every choice of axes. The ballistic conductance is per area of the named plane. x lies along a, y in the plane of a and b, and z at right angles to both.", "tests": "Our tests, as shares of a Hall tensor's largest component (or of 0.5e-10 m³/C, if that is more), for assumed scattering: in the main method, finer meshes and sheets moved about 4,000 metals' tensors at 0 K by a median 0.3%, about one in 100 by over 10%, and the worst by 56%. Our own sum over the triangles stands in for the orbits where the usual sheets failed, where ρλ differs over tenfold between directions, or where the tensors at 0 and 295 K lie very far apart. In PBEsol, VASP with BoltzTraP2 repeated 131 cells of up to 8 atoms within a median 2.5% for equal paths and 5% for equal times, though a tenth were over about 20% off, and the worst 73%. The finer settings moved the mean transverse magnetoresistance at 100 T nm by a median 0.3% of itself and up to 20%, where it's over 0.001%. HSE06's k-mesh is twice as coarse as the others', and neither it nor the phonons' meshes were tested.", "lab_check": "Our Hall coefficients missed their lab check, which was fixed beforehand for equal paths. In 15 nonmagnetic compounds at room temperature, two of them silicides and none an aluminide, the main method's differed from the measured ones by a median 59%, with one sign wrong, and 5 of 14 elements' signs were wrong too. For equal times the compounds' differed by 57%, with no sign wrong. With the phonons' own scattering they differed by 39%, with no sign wrong, in the 14 that gave a value. Most of the measurements are of films or were read off figures, and three doubtful ones were left out. Other studies of three of our worst misses, which we looked for only afterwards, differ from those used by up to tenfold and lie nearer to ours, so these figures may overstate our errors up to twofold.", "with_the_phonons'_scattering": {"method": "The linearised Boltzmann equation was solved at 295 K, at each functional's own 0 K lattice and without spin–orbit coupling, with harmonic phonons and their couplings from density-functional perturbation theory. It leaves out thermal expansion, anharmonicity, defects and all other scattering. The mean free path is ρλ over the resistivity, averaged over three axes.", "by_method": {"r²SCAN": {"Hall_coefficient_1e-10_m3_C": 1.45, "resistivity_uohm_cm": 5.31, "mean_free_path_nm": 17.2, "Hall_mobility_cm2_V_s": 27.0, "cell_lengths_A": [5.7, 5.7, 5.7]}, "PBEsol": {"Hall_coefficient_1e-10_m3_C": 1.44, "resistivity_uohm_cm": 5.13, "mean_free_path_nm": 17.6, "Hall_mobility_cm2_V_s": 28.0, "cell_lengths_A": [5.68, 5.68, 5.68]}, "RPBE": {"Hall_coefficient_1e-10_m3_C": 1.35, "resistivity_uohm_cm": 5.95, "mean_free_path_nm": 15.8, "Hall_mobility_cm2_V_s": 23.0, "cell_lengths_A": [5.825, 5.825, 5.825]}}, "the_resistivity's_lab_check": "This method missed its lab check. At room temperature the main method differed from the measured phonon-limited resistivities of 10 compounds by a factor of 1.6 on average (7 too low). Studies of one compound can differ by 70%. It differed from 16 less certain values, most of which include defects' resistance, by a factor of 1.9 on average (15 too low)."}, "Hall_coefficient_at_295_K_for_assumed_scattering_1e-10_m3_C": {"r²SCAN": {"equal_mean_free_paths": 1.62, "equal_relaxation_times": 1.34}, "PBEsol": {"equal_mean_free_paths": 1.59, "equal_relaxation_times": 1.33}, "LAK": {"equal_mean_free_paths": 1.66, "equal_relaxation_times": 1.37}, "HSE06": {"equal_mean_free_paths": 1.63, "equal_relaxation_times": 1.29}}, "its_mean_for_equal_paths": {"sign": "All 4 methods with a value have it positive, though they share that assumption.", "range_across_methods_1e-10_m3_C": 0.07, "as_percent_of_their_mean_size": 4.3}, "from_that_mean": {"r²SCAN": {"sign": "as of holes", "Hall_density_1e22_per_cm3": 3.84, "Hall_density_per_atom": 0.445, "Hall_mobility_for_each_nm_of_path_cm2_V_s": 1.78}, "PBEsol": {"sign": "as of holes", "Hall_density_1e22_per_cm3": 3.93, "Hall_density_per_atom": 0.454, "Hall_mobility_for_each_nm_of_path_cm2_V_s": 1.75}, "LAK": {"sign": "as of holes", "Hall_density_1e22_per_cm3": 3.76, "Hall_density_per_atom": 0.435, "Hall_mobility_for_each_nm_of_path_cm2_V_s": 1.81}, "HSE06": {"sign": "as of holes", "Hall_density_1e22_per_cm3": 3.83, "Hall_density_per_atom": 0.444, "Hall_mobility_for_each_nm_of_path_cm2_V_s": 1.79}}, "by_band_in_r²SCAN_for_equal_paths": {"about": "The bands near the Fermi level, upwards in energy, but for those with next to no part. Two that a screw axis sticks together on a face of the zone count as one.", "bands": [{"percent_of_the_conductivity": 8.3, "part_of_the_mean_Hall_coefficient_1e-10_m3_C": 0.361}, {"percent_of_the_conductivity": 40.0, "part_of_the_mean_Hall_coefficient_1e-10_m3_C": 1.01}, {"percent_of_the_conductivity": 51.7, "part_of_the_mean_Hall_coefficient_1e-10_m3_C": 0.249}]}, "magnetoresistance": {"about": "The rise of the resistivity in a field, in % and to no finer than 0.001, for equal paths. It depends only on the field times the path. A mean is over fields and currents along x, y and z. These values have no lab check.", "transverse_mean": {"r²SCAN": {"100 T nm": 0.59, "1000 T nm": 18.0}, "PBEsol": {"100 T nm": 0.61, "1000 T nm": 18.0}, "LAK": {"100 T nm": 0.58, "1000 T nm": 17.0}, "HSE06": {"100 T nm": 0.72, "1000 T nm": 18.0}}, "longitudinal_mean": {"r²SCAN": {"100 T nm": 0.31, "1000 T nm": 13.0}, "PBEsol": {"100 T nm": 0.33, "1000 T nm": 13.0}, "LAK": {"100 T nm": 0.29, "1000 T nm": 12.0}, "HSE06": {"100 T nm": 0.31, "1000 T nm": 13.0}}}, "Fermi_surface": {"r²SCAN": {"rho_lambda_1e-16_ohm_m2": 9.13, "mean_speed_1e5_m_s": 11.2, "ballistic_conductance_1e15_S_m2": {"(001)": 0.813, "(110)": 0.814, "(111)": 0.837}}, "PBEsol": {"rho_lambda_1e-16_ohm_m2": 9.07, "mean_speed_1e5_m_s": 10.9, "ballistic_conductance_1e15_S_m2": {"(001)": 0.822, "(110)": 0.819, "(111)": 0.84}}, "LAK": {"rho_lambda_1e-16_ohm_m2": 9.17, "mean_speed_1e5_m_s": 11.1, "ballistic_conductance_1e15_S_m2": {"(001)": 0.806, "(110)": 0.81, "(111)": 0.835}}, "HSE06": {"rho_lambda_1e-16_ohm_m2": 9.11, "mean_speed_1e5_m_s": 13.1, "ballistic_conductance_1e15_S_m2": {"(001)": 0.816, "(110)": 0.814, "(111)": 0.84}}}, "at_0_K": {"Hall_coefficient_1e-10_m3_C": {"r²SCAN": {"equal_mean_free_paths": 1.62, "equal_relaxation_times": 1.34}}, "largest_change_of_a_component_with_finer_meshes_and_sheets_in_r²SCAN": {"equal_mean_free_paths": {"1e-10_m3_C": 0.002, "percent_of_the_largest_component": 0.1}, "equal_relaxation_times": {"1e-10_m3_C": 0.002, "percent_of_the_largest_component": 0.1}}}, "copper_calculated_likewise": {"Hall_coefficient_at_295_K_1e-10_m3_C": {"with_the_phonons'_scattering": {"r²SCAN": -0.399, "PBEsol": -0.389, "RPBE": -0.477}, "equal_mean_free_paths": {"r²SCAN": -0.357, "PBEsol": -0.358, "LAK": -0.35, "HSE06": -0.375}, "equal_relaxation_times": {"r²SCAN": -0.452, "PBEsol": -0.453, "LAK": -0.444, "HSE06": -0.472}}, "transverse_magnetoresistance_at_100_T_nm_percent": {"r²SCAN": 0.027, "PBEsol": 0.027, "LAK": 0.027, "HSE06": 0.028}}, "structure_in_r²SCAN": {"conventional_cell": {"lengths_A": [5.6996, 5.6996, 5.6996], "angles_deg": [90.0, 90.0, 90.0]}, "primitive_vectors_A": [[0.0, 2.8498, 2.8498], [2.8498, 0.0, 2.8498], [2.8498, 2.8498, 0.0]], "fractional_sites": [["Li", 0.0, 0.0, 0.0], ["Cu", 0.25, 0.25, 0.25], ["Cu", 0.75, 0.75, 0.75], ["Si", 0.5, 0.5, 0.5]]}, "run_times": ["r²SCAN relaxation of the crystal, with a search for lower electronic states, in our DFT code (4 atoms): 91 s on 16 vCPUs (Intel Xeon).", "r²SCAN Fermi sheets at 295 K, with their orbits in a magnetic field, in our DFT code (4 atoms): 258 s on 16 vCPUs (Intel Xeon).", "r²SCAN Fermi sheets at 0 K, with their orbits in a magnetic field, in our DFT code, 2 runs (4 atoms): 40 to 116 s each on 16 vCPUs (Intel Xeon).", "PBEsol Fermi sheets at 295 K, with their orbits in a magnetic field, in our DFT code (4 atoms): 99 s on 16 vCPUs (Intel Xeon).", "LAK Fermi sheets at 295 K, with their orbits in a magnetic field, in our DFT code (4 atoms): 211 s on 16 vCPUs (Intel Xeon).", "HSE06 Fermi sheets at 295 K, with their orbits in a magnetic field, in our DFT code (4 atoms): 397 s on 16 vCPUs (Intel Xeon).", "r²SCAN phonons and their Hall coefficient, in our DFT code (4 atoms): 393 s on 32 vCPUs (Intel Xeon).", "PBEsol relaxation of the crystal, with a search for lower electronic states, in our DFT code (4 atoms): 26 s on 32 vCPUs (AMD EPYC).", "PBEsol phonons and their Hall coefficient, in our DFT code (4 atoms): 605 s on 32 vCPUs (Intel Xeon).", "RPBE relaxation of the crystal, with a search for lower electronic states, in our DFT code (4 atoms): 31 s on 32 vCPUs (Intel Xeon).", "RPBE phonons and their Hall coefficient, in our DFT code (4 atoms): 176 s on 32 vCPUs (AMD EPYC)."]}